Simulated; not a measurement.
{"formula": "La2Co3RuGe4", "space_group": "P-4m2", "property": "magnetic moments under pressure", "method": {"name": "r²SCAN, from cells of slightly less and more volume with the shape and atoms relaxed, at 0 K", "program": "dft", "known_error": "In our tests of r²SCAN on three strongly magnetic metals, the net moment's fall with pressure was within 12% of the measured one in two of them, but three times too small in YFe₂, and in 29 crystals whose d ln m/d ln V was 1 or more, another meta-GGA found no magnetic order in half, and typically differed by a factor of two in the rest."}, "notes": ["The remaining notes are on the crystal's structure and ground state.", "r²SCAN puts the magnetic metals Cr, Fe and Co too low in energy beside many of their compounds, so one that has been made can seem unstable, most of all where that element is among its competing phases.", "r²SCAN can give a metal moments that are too large, or that the real one lacks, and can choose the wrong order."], "caution": "The crystal's structure or ground state is in some doubt; see the notes after the results.", "values": {"log_moment_slope_with_log_volume": 2.13, "hydrostatic_bulk_modulus_GPa": 111}, "structure": {"cell": {"a": 4.151, "c": 10.248}, "sites": [["La", "2g", 0, 0.5, 0.2445], ["Co", "1a", 0, 0, 0], ["Co", "1b", 0.5, 0.5, 0], ["Co", "1c", 0.5, 0.5, 0.5], ["Ru", "1d", 0, 0, 0.5], ["Ge", "2g", 0, 0.5, 0.616], ["Ge", "2g", 0, 0.5, 0.8896]], "relaxed_in": "r²SCAN", "starting_structure": "a calculated one, made by putting other elements into a structure from the Materials Project or the Crystallography Open Database and relaxing it with the learned potential PET-OMat"}, "ground_state": {"method": "r²SCAN", "program": "dft", "energy_above_hull_meV_per_atom": 12, "magnetic_order": "antiferromagnetic"}, "notes_on_the_results": {"notes": ["With 2% less and more volume (steps of 0.02 in ln V), and the shape and atoms relaxed, in the same magnetic order, the pressure changes by +2.33 and −2.10 GPa, which is a bulk modulus of 111 GPa. Each 1% of volume changes a by 0.26% and c by 0.48%.", "The integral of the spin density's size, which is 0.28 μB per atom, changes by −4.24% when squeezed and by +4.28% when stretched, so d ln m/d ln V is 2.13.", "The remaining notes are on the crystal's structure and ground state.", "In its magnetic order, a distortion strains the crystal by up to 0.6%, which is averaged out in the structure that is given."]}, "run_times": {"this_property": ["r²SCAN relaxation in a fixed cell, 8 runs (20 atoms, 280 k-points, spin-polarised): from 73 s (1 step) to 2.6 min (4 steps) on 16 vCPUs (AMD EPYC), summing to 16 min."]}}